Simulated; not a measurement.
{"material": "YInO₃/Ba₀.₅Pb₀.₅SnO₃ on Ba₀.₅Pb₀.₅SnO₃(001)", "family": "junctions of perovskite oxides", "design": {"substrate": "Ba0.5Pb0.5SnO3", "face": "001", "first": "YInO3", "second": "Ba0.5Pb0.5SnO3"}, "junction": "YInO₃/Ba₀.₅Pb₀.₅SnO₃ on Ba₀.₅Pb₀.₅SnO₃(001)", "structure": "perovskite", "substrate": "Ba₀.₅Pb₀.₅SnO₃", "face": "(001)", "method": {"program": "dft", "version": "0.2.0 for most permittivities and relaxations of superlattices", "settings": "PAW at 520 eV. Each layer is relaxed in r²SCAN as a strained bulk crystal. Its band edges are those of a dielectric-dependent hybrid, which is PBE0 with its share of exact exchange set once to the inverse of the layer's electronic permittivity in r²SCAN. r²SCAN adds the shifts from a finer k-mesh and from spin–orbit coupling. The potentials at the atoms of an r²SCAN superlattice line up the two layers, whose middles are held while the interfaces relax, and the barriers are the mean of its two interfaces'."}, "check_against_measurements": {"summary": "The barrier for holes was compared with five measured junctions (Schafranek et al., 2011; Treske et al., 2015; Baniecki et al., 2017; Kim et al., 2019; Hoffmann et al., 2026), which are too few for a verdict. Two of the five are photoemission values that their authors think 0.3 and 0.4 eV too small, and two more junctions were left out since laboratories disagree. Its mean error was 0.58 eV in a value, more than the measured values' mean size of 0.34 eV, and 0.43 eV in a change between two junctions, which beats predicting no change (0.73 eV) only through one of the five. Two barriers calculated as 1.1 eV were measured as 0.16 and 0.30 eV, and one calculated as −0.54 eV as 0.15 eV. HSE06, which hadn't been chosen beforehand, did better on the same five, with 0.37 eV in a value and 0.16 eV in a change. The barrier for electrons did worse than predicting no change, with a mean error of 1.2 eV on six junctions, whose values were derived from valence offsets and gaps, or from tunnelling fits that their authors call underestimates (Kim et al., 2017 and 2019; Cho et al., 2021). Alloys and the gaps are unchecked.", "properties": {"barrier for holes": {"bar": "missed, with too few cases, an error in a change of 0.43 eV, against a bar of 0.35 and 0.73 for predicting no change, and an error in a value of 0.58 eV, against a bar of 0.17", "least_change_taken_as_resolved": "0.75 eV"}}, "failed": {"barrier for electrons": "an error in a change of 0.83 eV, against a bar of 0.13 and 0.27 for predicting no change"}}, "warnings": "An alloy is one small ordered cell, the interfaces are undoped, and the atoms don't vibrate. Whether a layer could be grown, or would relax its strain, separate or take another structure, is untested. Each bulk layer keeps a centre of inversion, so a ferroelectric is calculated unpolarised. The superlattice's free planes can polarise. In five junctions with a titanate, barring their moves in the plane changed the r²SCAN line-up by up to 0.05 eV. Relaxed in the DFT code's r²SCAN, eleven alloys' lattice constants lay from 0.1% below to 0.8% above the interpolated ones, so an alloy's strains can be out by that much. Two B cations in equal amounts are in rock-salt order, whose gap may be far from a random alloy's. The layers share an AO plane at one interface and a BO₂ plane at the other, and the barriers are the mean of the two. Those planes leave no charge even where the cations' valences differ, so any electron gas is left out.", "definitions": "The barrier for electrons is the second layer's conduction edge less the first's, and that for holes is the first's valence edge less the second's. Of the four methods, the last is the result, and the only one that the check against measurements speaks of. The substrate only sets the lattice in the plane. Strain is positive under tension, against a lattice that in an alloy is interpolated linearly between calculated ones.", "barriers_from_the_first_layer_into_the_second_eV": {"r²SCAN": {"electrons": -1.53, "holes": 0.245}, "HSE06": {"electrons": -1.584, "holes": 0.205}, "dielectric-dependent hybrid": {"electrons": -1.671, "holes": 0.057}, "that hybrid with spin–orbit coupling": {"electrons": -1.683, "holes": 0.067}}, "calculated_alignment": "between straddling and staggered, as one barrier is under 0.1 eV", "layers": [{"material": "YInO₃", "is_an_ordered_model_of_an_alloy": false, "strains_along_the_cell_vectors_in_the_plane_percent": [2.2, 2.2], "principal_strains_in_the_plane_percent": [2.2, 2.2], "strain_along_the_growth_percent": -2.15, "mean_bonds_A": {"In–O": 2.18}, "mean_B_O_B_angles_degrees": {"in the plane": 139.2, "across the plane": 130.5}, "electronic_permittivity_r2scan": 4.28, "share_of_exact_exchange": 0.233, "orbitals_of_the_edges_r2scan": {"valence": {"O 2p": 0.96, "In 4d": 0.033}, "conduction": {"O 2s": 0.257, "O 2p": 0.145, "In 5s": 0.335, "Y 4s": 0.01, "Y 5s": 0.247, "Y 4d": 0.005}}, "gap_eV": {"r²SCAN": 3.25, "HSE06": 4.075, "dielectric-dependent hybrid": 4.641, "that hybrid with spin–orbit coupling": 4.641}, "structure_before_relaxing_A": {"symbols": ["O", "O", "O", "O", "O", "O", "O", "O", "O", "O", "O", "O", "In", "In", "In", "In", "Y", "Y", "Y", "Y"], "cell": [[5.801, 0.0, 0.0], [0.0, 5.801, 0.0], [0.0, 0.0, 7.922769]], "positions": [[1.305225, 1.595275, -0.198071], [4.205725, 1.305225, 0.198071], [1.595275, 4.495775, -0.198071], [4.495775, 4.205725, 0.198071], [0.290047, 0.0, 1.980692], [2.610453, 2.9005, 1.980692], [1.305225, 1.595275, 4.159455], [4.205725, 1.305225, 3.763313], [1.595275, 4.495775, 4.159455], [4.495775, 4.205725, 3.763313], [-0.290047, 0.0, 5.942077], [3.190547, 2.9005, 5.942077], [0.0, 0.0, 0.0], [2.9005, 2.9005, 0.0], [0.0, 0.0, 3.961384], [2.9005, 2.9005, 3.961384], [2.9005, 0.0, 1.980692], [0.0, 2.9005, 1.980692], [2.9005, 0.0, 5.942077], [0.0, 2.9005, 5.942077]]}, "structure_after_relaxing_A": {"symbols": ["O", "O", "O", "O", "O", "O", "O", "O", "O", "O", "O", "O", "In", "In", "In", "In", "Y", "Y", "Y", "Y"], "cell": [[5.801, 0.0, 0.0], [0.0, 5.801, 0.0], [0.0, 0.0, 7.854699]], "positions": [[1.053099, 1.847981, 7.33822], [3.953599, 1.052519, 0.516479], [1.847401, 4.748481, 7.33822], [4.747901, 3.953019, 0.516479], [0.803431, 0.416795, 1.963675], [2.097069, 3.317295, 1.963675], [1.053099, 1.847981, 4.443829], [3.953599, 1.052519, 3.41087], [1.847401, 4.748481, 4.443829], [4.747901, 3.953019, 3.41087], [4.997569, -0.416795, 5.891024], [3.703931, 2.483705, 5.891024], [0.0, 0.0, -0.0], [2.9005, 2.9005, -0.0], [0.0, 0.0, 3.927349], [2.9005, 2.9005, 3.927349], [2.94004, -0.322211, 1.963675], [-0.03954, 2.578289, 1.963675], [2.86096, 0.322211, 5.891024], [0.03954, 3.222711, 5.891024]]}}, {"material": "Ba₀.₅Pb₀.₅SnO₃", "is_an_ordered_model_of_an_alloy": true, "strains_along_the_cell_vectors_in_the_plane_percent": [0.0, 0.0], "principal_strains_in_the_plane_percent": [0.0, 0.0], "strain_along_the_growth_percent": 0.37, "mean_bonds_A": {"Sn–O": 2.064}, "mean_B_O_B_angles_degrees": {"in the plane": 169.9, "across the plane": 165.9}, "electronic_permittivity_r2scan": 4.87, "share_of_exact_exchange": 0.205, "orbitals_of_the_edges_r2scan": {"valence": {"O 2p": 0.836, "Pb 6s": 0.15, "Pb 6p": 0.006}, "conduction": {"O 2s": 0.172, "O 2p": 0.174, "Sn 5s": 0.612, "Ba 6s": 0.011, "Pb 6s": 0.027}}, "gap_eV": {"r²SCAN": 1.965, "HSE06": 2.696, "dielectric-dependent hybrid": 3.028, "that hybrid with spin–orbit coupling": 3.025}, "structure_before_relaxing_A": {"symbols": ["O", "O", "O", "O", "O", "O", "O", "O", "O", "O", "O", "O", "Sn", "Sn", "Sn", "Sn", "Ba", "Pb", "Ba", "Pb"], "cell": [[5.801, 0.0, 0.0], [0.0, 5.801, 0.0], [0.0, 0.0, 8.203]], "positions": [[1.305225, 1.595275, -0.205096], [4.205725, 1.305225, 0.205096], [1.595275, 4.495775, -0.205096], [4.495775, 4.205725, 0.205096], [0.29002, 0.0, 2.05075], [2.61048, 2.9005, 2.05075], [1.305225, 1.595275, 4.306596], [4.205725, 1.305225, 3.896404], [1.595275, 4.495775, 4.306596], [4.495775, 4.205725, 3.896404], [-0.29002, 0.0, 6.15225], [3.19052, 2.9005, 6.15225], [0.0, 0.0, 0.0], [2.9005, 2.9005, 0.0], [0.0, 0.0, 4.1015], [2.9005, 2.9005, 4.1015], [2.9005, 0.0, 2.05075], [0.0, 2.9005, 2.05075], [2.9005, 0.0, 6.15225], [0.0, 2.9005, 6.15225]]}, "structure_after_relaxing_A": {"symbols": ["O", "O", "O", "O", "O", "O", "O", "O", "O", "O", "O", "O", "Sn", "Sn", "Sn", "Sn", "Ba", "Pb", "Ba", "Pb"], "cell": [[5.801, 0.0, 0.0], [0.0, 5.801, 0.0], [0.0, 0.0, 8.233284]], "positions": [[1.346088, 1.554399, 8.070616], [4.250444, 1.349955, 0.000765], [1.550556, 4.451045, 8.232518], [4.454912, 4.246601, 0.162667], [0.1122, 0.228698, 2.058321], [2.671036, 2.789172, 2.058321], [1.346088, 1.554399, 4.279309], [4.250444, 1.349955, 4.115876], [1.550556, 4.451045, 4.117407], [4.454912, 4.246601, 3.953974], [5.6888, -0.228698, 6.174963], [3.129964, 3.011828, 6.174963], [-0.0, 0.0, -0.0], [2.9005, 2.9005, -0.0], [-0.0, 0.0, 4.116642], [2.9005, 2.9005, 4.116642], [2.932734, -0.032411, 2.058321], [0.134153, 2.765682, 2.058321], [2.868266, 0.032411, 6.174963], [-0.134153, 3.035318, 6.174963]]}}], "superlattice": {"thicknesses_A": {"Ba₀.₅Pb₀.₅SnO₃": 22.6, "YInO₃": 25.5}, "atoms_held": [1, 3, 6, 8, 11, 14, 17, 20, 23, 26, 29, 31, 34, 36, 39, 42, 45, 48, 51, 53, 56, 59, 63, 66, 70, 73, 76, 79, 82, 85, 89, 92, 95, 98, 102, 105, 108, 111, 115, 118], "structure_before_relaxing_A": {"symbols": ["O", "O", "O", "O", "O", "O", "O", "O", "O", "O", "O", "O", "O", "O", "O", "O", "O", "O", "O", "O", "O", "O", "O", "O", "O", "O", "O", "O", "O", "O", "O", "O", "O", "Sn", "Sn", "Sn", "Sn", "Sn", "Sn", "Sn", "Sn", "Sn", "Sn", "Sn", "Ba", "Ba", "Ba", "Pb", "Pb", "Pb", "Ba", "Ba", "Pb", "Pb", "Pb", "O", "O", "O", "O", "O", "O", "O", "O", "O", "O", "O", "O", "O", "O", "O", "O", "O", "O", "O", "O", "O", "O", "O", "O", "O", "O", "O", "O", "O", "O", "O", "O", "O", "O", "O", "O", "O", "O", "O", "In", "In", "In", "In", "In", "In", "In", "In", "In", "In", "In", "In", "In", "Y", "Y", "Y", "Y", "Y", "Y", "Y", "Y", "Y", "Y", "Y", "Y", "Y"], "cell": [[5.801, 0.0, 0.0], [0.0, 5.801, 0.0], [0.0, 0.0, 48.169303]], "positions": [[1.346088, 1.554399, 48.006635], [1.346088, 1.554399, 8.070616], [1.346088, 1.554399, 16.3039], [4.250444, 1.349955, 8.234049], [4.250444, 1.349955, 16.467333], [1.550556, 4.451045, 48.168537], [1.550556, 4.451045, 8.232518], [1.550556, 4.451045, 16.465802], [4.454912, 4.246601, 8.395951], [4.454912, 4.246601, 16.629235], [0.1122, 0.228698, 2.058321], [0.1122, 0.228698, 10.291605], [0.1122, 0.228698, 18.524889], [2.671036, 2.789172, 2.058321], [2.671036, 2.789172, 10.291605], [2.671036, 2.789172, 18.524889], [1.346088, 1.554399, 4.279309], [1.346088, 1.554399, 12.512593], [1.346088, 1.554399, 20.745877], [4.250444, 1.349955, 4.115876], [4.250444, 1.349955, 12.34916], [4.250444, 1.349955, 20.582444], [1.550556, 4.451045, 4.117407], [1.550556, 4.451045, 12.350691], [1.550556, 4.451045, 20.583975], [4.454912, 4.246601, 3.953974], [4.454912, 4.246601, 12.187258], [4.454912, 4.246601, 20.420542], [5.6888, 5.572302, 6.174963], [5.6888, 5.572302, 14.408247], [3.129964, 3.011828, 6.174963], [3.129964, 3.011828, 14.408247], [3.129964, 3.011828, 22.641531], [-0.0, -0.0, 0.0], [-0.0, -0.0, 8.233284], [-0.0, -0.0, 16.466568], [2.9005, 2.9005, 8.233284], [2.9005, 2.9005, 16.466568], [-0.0, -0.0, 4.116642], [-0.0, -0.0, 12.349926], [-0.0, -0.0, 20.58321], [2.9005, 2.9005, 4.116642], [2.9005, 2.9005, 12.349926], [2.9005, 2.9005, 20.58321], [2.932734, 5.768589, 2.058321], [2.932734, 5.768589, 10.291605], [2.932734, 5.768589, 18.524889], [0.134153, 2.765682, 2.058321], [0.134153, 2.765682, 10.291605], [0.134153, 2.765682, 18.524889], [2.868266, 0.032411, 6.174963], [2.868266, 0.032411, 14.408247], [5.666847, 3.035318, 6.174963], [5.666847, 3.035318, 14.408247], [5.666847, 3.035318, 22.641531], [1.053099, 1.847981, 24.088727], [1.053099, 1.847981, 31.943426], [1.053099, 1.847981, 39.798125], [3.953599, 1.052519, 25.121685], [3.953599, 1.052519, 32.976384], [3.953599, 1.052519, 40.831083], [3.953599, 1.052519, 0.516479], [1.847401, 4.748481, 24.088727], [1.847401, 4.748481, 31.943426], [1.847401, 4.748481, 39.798125], [4.747901, 3.953019, 25.121685], [4.747901, 3.953019, 32.976384], [4.747901, 3.953019, 40.831083], [4.747901, 3.953019, 0.516479], [0.803431, 0.416795, 26.568881], [0.803431, 0.416795, 34.42358], [0.803431, 0.416795, 42.278279], [2.097069, 3.317295, 26.568881], [2.097069, 3.317295, 34.42358], [2.097069, 3.317295, 42.278279], [1.053099, 1.847981, 29.049035], [1.053099, 1.847981, 36.903734], [1.053099, 1.847981, 44.758433], [3.953599, 1.052519, 28.016076], [3.953599, 1.052519, 35.870775], [3.953599, 1.052519, 43.725474], [1.847401, 4.748481, 29.049035], [1.847401, 4.748481, 36.903734], [1.847401, 4.748481, 44.758433], [4.747901, 3.953019, 28.016076], [4.747901, 3.953019, 35.870775], [4.747901, 3.953019, 43.725474], [4.997569, 5.384205, 22.641531], [4.997569, 5.384205, 30.49623], [4.997569, 5.384205, 38.350929], [4.997569, 5.384205, 46.205628], [3.703931, 2.483705, 30.49623], [3.703931, 2.483705, 38.350929], [3.703931, 2.483705, 46.205628], [-0.0, -0.0, 24.605206], [-0.0, -0.0, 32.459905], [-0.0, -0.0, 40.314604], [2.9005, 2.9005, 24.605206], [2.9005, 2.9005, 32.459905], [2.9005, 2.9005, 40.314604], [2.9005, 2.9005, 0.0], [-0.0, -0.0, 28.532555], [-0.0, -0.0, 36.387254], [-0.0, -0.0, 44.241953], [2.9005, 2.9005, 28.532555], [2.9005, 2.9005, 36.387254], [2.9005, 2.9005, 44.241953], [2.94004, 5.478789, 26.568881], [2.94004, 5.478789, 34.42358], [2.94004, 5.478789, 42.278279], [5.76146, 2.578289, 26.568881], [5.76146, 2.578289, 34.42358], [5.76146, 2.578289, 42.278279], [2.86096, 0.322211, 22.641531], [2.86096, 0.322211, 30.49623], [2.86096, 0.322211, 38.350929], [2.86096, 0.322211, 46.205628], [0.03954, 3.222711, 30.49623], [0.03954, 3.222711, 38.350929], [0.03954, 3.222711, 46.205628]]}, "structure_after_relaxing_A": {"symbols": ["O", "O", "O", "O", "O", "O", "O", "O", "O", "O", "O", "O", "O", "O", "O", "O", "O", "O", "O", "O", "O", "O", "O", "O", "O", "O", "O", "O", "O", "O", "O", "O", "O", "Sn", "Sn", "Sn", "Sn", "Sn", "Sn", "Sn", "Sn", "Sn", "Sn", "Sn", "Ba", "Ba", "Ba", "Pb", "Pb", "Pb", "Ba", "Ba", "Pb", "Pb", "Pb", "O", "O", "O", "O", "O", "O", "O", "O", "O", "O", "O", "O", "O", "O", "O", "O", "O", "O", "O", "O", "O", "O", "O", "O", "O", "O", "O", "O", "O", "O", "O", "O", "O", "O", "O", "O", "O", "O", "O", "In", "In", "In", "In", "In", "In", "In", "In", "In", "In", "In", "In", "In", "Y", "Y", "Y", "Y", "Y", "Y", "Y", "Y", "Y", "Y", "Y", "Y", "Y"], "cell": [[5.801, 0.0, 0.0], [0.0, 5.801, 0.0], [0.0, 0.0, 48.169303]], "positions": [[1.167673, 1.601824, 47.601507], [1.346088, 1.554399, 8.070616], [1.433818, 1.461515, 16.252631], [4.250444, 1.349955, 8.234049], [4.323953, 1.427823, 16.570705], [1.678598, 4.627764, 47.704563], [1.550556, 4.451045, 8.232518], [1.481502, 4.380765, 16.350793], [4.454912, 4.246601, 8.395951], [4.402757, 4.28799, 16.656861], [0.217028, 0.08471, 2.044958], [0.1122, 0.228698, 10.291605], [0.277492, 0.100954, 18.528379], [2.557552, 2.867974, 2.089158], [2.671036, 2.789172, 10.291605], [2.569608, 2.897155, 18.546254], [1.44473, 1.414967, 4.350348], [1.346088, 1.554399, 12.512593], [1.433186, 1.524597, 20.96389], [4.304784, 1.398573, 4.059677], [4.250444, 1.349955, 12.34916], [4.300975, 1.387362, 20.251081], [1.412484, 4.319148, 4.232275], [1.550556, 4.451045, 12.350691], [1.774429, 4.64508, 20.968066], [4.375021, 4.296861, 3.936977], [4.454912, 4.246601, 12.187258], [4.57085, 4.209555, 20.157249], [5.645533, 5.5731, 6.184773], [5.6888, 5.572302, 14.408247], [3.142968, 2.997533, 6.176697], [3.129964, 3.011828, 14.408247], [3.416602, 2.638628, 22.528097], [-0.044622, -0.008215, -0.023239], [0.0, 0.0, 8.233284], [0.017459, -0.003245, 16.475641], [2.9005, 2.9005, 8.233284], [2.858094, 2.904071, 16.471921], [-0.005216, 0.002511, 4.122119], [0.0, 0.0, 12.349926], [0.003099, 0.005224, 20.585347], [2.866817, 2.875873, 4.125552], [2.9005, 2.9005, 12.349926], [2.977524, 2.964795, 20.569482], [2.887948, 5.735141, 2.107032], [2.932734, 5.768589, 10.291605], [2.920662, 5.788522, 18.503069], [0.036447, 2.893766, 2.204887], [0.134153, 2.765682, 10.291605], [-0.077977, 2.815552, 18.441411], [2.877527, 0.013577, 6.186886], [2.868266, 0.032411, 14.408247], [5.689452, 3.046505, 6.193847], [5.666847, 3.035318, 14.408247], [5.879297, 2.964368, 22.558849], [1.242981, 1.688753, 24.06047], [1.053099, 1.847981, 31.943426], [1.132976, 1.81816, 39.754042], [4.040369, 1.105318, 24.972213], [3.953599, 1.052519, 32.976384], [4.060801, 1.117264, 40.958995], [3.987678, 0.97551, 0.092714], [2.005372, 4.836579, 24.173231], [1.847401, 4.748481, 31.943426], [1.937398, 4.792413, 39.85308], [4.721632, 4.025021, 25.218813], [4.747901, 3.953019, 32.976384], [4.860687, 3.906833, 40.707897], [4.853345, 3.934259, 0.279134], [0.831257, 0.412315, 26.550604], [0.803431, 0.416795, 34.42358], [0.804972, 0.422428, 42.28782], [2.11143, 3.328225, 26.568814], [2.097069, 3.317295, 34.42358], [2.088526, 3.33042, 42.250898], [1.11993, 1.819396, 29.058975], [1.053099, 1.847981, 36.903734], [0.90936, 1.919879, 44.671641], [4.063194, 1.108379, 27.862932], [3.953599, 1.052519, 35.870775], [3.795698, 0.981054, 43.893068], [1.905386, 4.75891, 29.043934], [1.847401, 4.748481, 36.903734], [1.741714, 4.709701, 44.841624], [4.860886, 3.889794, 28.125648], [4.747901, 3.953019, 35.870775], [4.612532, 4.041641, 43.565389], [5.117821, 5.746089, 22.514037], [5.008684, 5.402535, 30.486251], [4.997569, 5.384205, 38.350929], [5.056299, 5.387571, 46.200712], [3.714937, 2.470193, 30.489551], [3.703931, 2.483705, 38.350929], [3.642608, 2.585633, 46.156005], [0.061468, -0.069368, 24.571272], [0.0, 0.0, 32.459905], [0.037518, 0.006303, 40.310838], [2.920868, 2.936762, 24.611825], [2.9005, 2.9005, 32.459905], [2.940821, 2.90839, 40.313688], [2.976641, 2.911945, -0.003944], [0.042619, -0.01178, 28.521905], [0.0, 0.0, 36.387254], [-0.031955, 0.000136, 44.220658], [2.934702, 2.913161, 28.522053], [2.9005, 2.9005, 36.387254], [2.839742, 2.920037, 44.220284], [2.962656, 5.523417, 26.453753], [2.94004, 5.478789, 34.42358], [2.947062, 5.487426, 42.286763], [5.75589, 2.545631, 26.611257], [5.76146, 2.578289, 34.42358], [5.766653, 2.596035, 42.268172], [2.863677, 0.391617, 22.656488], [2.853136, 0.325999, 30.521582], [2.86096, 0.322211, 38.350929], [2.886219, 0.347524, 46.192565], [0.041165, 3.221021, 30.463277], [0.03954, 3.222711, 38.350929], [0.073063, 3.21669, 46.269771]]}}, "run_times": ["r²SCAN relaxation of a strained layer in the DFT code, 4 runs (20 atoms): 36 to 68 s each on 16 vCPUs (AMD EPYC, Intel Xeon).", "r²SCAN bands and permittivity of a strained layer in the DFT code, 2 runs (20 atoms): 116 to 166 s each on 16 vCPUs (Intel Xeon).", "r²SCAN, HSE06, dielectric-dependent hybrid and spin–orbit levels of a strained layer in the DFT code, 2 runs (20 atoms): 121 to 136 s each on 16 vCPUs (AMD EPYC, Intel Xeon).", "r²SCAN relaxation of the superlattice (120 atoms): 385 s on 16 vCPUs (Intel Xeon)."]}